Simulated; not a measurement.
{"formula": "C5H4LiNO3S", "space_group": "P-1", "property": "spin–orbit splittings at the band edges", "method": {"name": "r²SCAN with spin–orbit coupling", "program": "dft", "known_error": "In our tests on 11 semiconductors with no atom heavier than tellurium, r²SCAN's split-off energies were typically 5% under the measured ones (in Carrier and Wei, arXiv:cond-mat/0403409), while its gaps are usually too narrow, and its spin splittings have had only one test against measurement (Sakano et al., arXiv:1205.3005)."}, "notes": ["The bands, and so the gap, were made self-consistent with spin–orbit coupling, with no atom moved.", "The crystal has an inversion, which with time reversal keeps every level twofold, so no band's spins are split.", "Coordinates of k are in the reciprocal axes of the conventional cell.", "The remaining notes are on the crystal's structure and ground state.", "The gap in r²SCAN+rVV10 is typically 20 to 30% too narrow, by our tests."], "values": {"r²SCAN_gap_without_the_coupling_eV": 4.37, "r²SCAN_gap_with_the_coupling_eV": 4.37, "valence_top_at": "zone-boundary point k = (0.5, 0.5, 0.5)", "conduction_bottom_at": "zone-boundary point k = (0, 0.5, 0.5)", "valence_spin_splitting_meV": 0, "valence_spin_splitting_coefficient_α_eV_Å": 0, "conduction_spin_splitting_meV": 0, "conduction_spin_splitting_coefficient_α_eV_Å": 0}, "structure": {"cell": {"a": 7.587, "b": 8.715, "c": 10.212, "alpha": 80.5, "beta": 72.17, "gamma": 82.03}, "sites": [["Li", "2i", 0.0505, 0.1727, 0.1116], ["Li", "2i", 0.1229, 0.3202, 0.6238], ["C", "2i", 0.2705, 0.947, 0.4072], ["C", "2i", 0.2624, 0.4303, 0.905], ["C", "2i", 0.2994, 0.798, 0.4744], ["C", "2i", 0.3935, 0.7096, 0.1], ["C", "2i", 0.4072, 0.5644, 0.1785], ["C", "2i", 0.399, 0.0525, 0.6812], ["C", "2i", 0.425, 0.0236, 0.3294], ["C", "2i", 0.4163, 0.5066, 0.825], ["C", "2i", 0.445, 0.2233, 0.9787], ["C", "2i", 0.4802, 0.7307, 0.4596], ["O", "2i", 0.0376, 0.7123, 0.196], ["O", "2i", 0.0398, 0.2631, 0.483], ["O", "2i", 0.0631, 0.7467, 0.7169], ["O", "2i", 0.1655, 0.8151, 0.9544], ["O", "2i", 0.1827, 0.5302, 0.5818], ["O", "2i", 0.171, 0.9632, 0.1346], ["N", "2i", 0.2749, 0.2912, 0.9819], ["N", "2i", 0.3714, 0.1971, 0.6175], ["H", "2i", 0.1321, 1.0021, 0.4138], ["H", "2i", 0.1237, 0.4821, 0.9059], ["H", "2i", 0.2827, 0.5099, 0.2402], ["H", "2i", 0.2756, -0.0032, 0.7435], ["H", "2i", 0.4081, 0.1409, 0.277], ["H", "2i", 0.3951, 0.6201, 0.7675], ["H", "2i", 0.4512, 0.1108, 0.0419], ["H", "2i", 0.5072, 0.6142, 0.5102], ["S", "2i", 0.1107, 0.6942, 0.5808], ["S", "2i", 0.1737, 0.8084, 0.0965]], "relaxed_in": "r²SCAN+rVV10", "starting_structure": "a measured one from the Crystallography Open Database"}, "ground_state": {"method": "r²SCAN+rVV10", "program": "dft", "energy_above_hull_meV_per_atom": 225, "magnetic_order": "none"}, "notes_on_the_results": {"notes": ["Without the coupling, neither edge is a threefold level that lies clear of the other bands, so no split-off energy is given."]}, "run_times": {"this_property": ["r²SCAN single point, 2 runs (60 atoms): 11 s (18 k-points) and 27 s (75 k-points) on 16 vCPUs (AMD EPYC).", "r²SCAN single point with band energies, 3 runs (60 atoms, 18 k-points): from 18 s (bands at 15 k-points) to 45 s (bands at 52 k-points) on 16 vCPUs (AMD EPYC), summing to 1.7 min.", "r²SCAN+SOC single point with band energies (60 atoms, 18 k-points, with a search for the band edges over many further k-points): 36 s on 16 vCPUs (AMD EPYC).", "Together these used 47 vCPU-minutes."]}}